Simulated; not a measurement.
{"formula": "Ba2Pd6PtP", "space_group": "C2/m", "property": "optical response and colour of a metal", "method": {"name": "r²SCAN", "program": "dft", "known_error": "In our tests on 21 metals, its reflectance near 633 nm missed the measured one by 4 percentage points in the median, but by 19 to 28 in copper, TiN and AuAl₂, and in an earlier test by 38 in VN."}, "notes": ["The spectrum is that of independent particles, without local fields or spin–orbit coupling. The free electrons' damping isn't calculated, but taken as 0.1 eV. The transitions between bands are smeared by 0.1 eV, and their lifetimes, which would smooth peaks and dips, are left out.", "A reflectance is a flat surface's at normal incidence, and the colour is that of its mirror reflection in daylight. They and ε are means over polarisations. The film is free-standing and has that mean ε, and the sunlight is AM1.5G. The sphere is far smaller than the wavelength, and a value for a range is a mean over photon energy.", "The lowest plasmon is taken as the first energy at which ε₁ rises through zero with an ε₂ under 2, or under 5 if that zero is sharp."], "values": {"unscreened_plasma_energy_of_free_electrons_eV": 2.57, "least_unscreened_plasma_energy_over_polarisations_eV": 2.35, "polarisation_of_plasmon_and_onset": "in the direction in which the crystal conducts best", "lowest_plasmon_eV": null, "interband_onset_eV": null, "reflectance_percent": {"450 nm": 50, "550 nm": 51, "633 nm": 51, "650 nm": 51}, "permittivity_at_633_nm": {"ε1": 3.0, "ε2": 20}, "interband_ε2": {"0.5 eV": 39, "0.75 eV": 32, "1 eV": 25, "1.25 eV": 22, "1.5 eV": 20, "2 eV": 19, "3 eV": 11, "5 eV": 5.0}, "colour_CIELAB": {"L*": 77, "a*": -1, "b*": 1, "C*": 2}, "sunlight_absorbed_by_an_opaque_piece_percent": 48, "daylight_through_a_10_nm_film_percent": 25, "width_of_hyperbolic_range_eV": 0.0, "absorption_of_a_small_sphere_in_water_um2_per_um3": {"400 to 700 nm": 17, "700 to 1350 nm": 5.9}, "mean_interband_ε2_from_800_to_2500_nm": 26}, "structure": {"cell": {"a": 11.535, "b": 5.62, "c": 8.186, "beta": 126.81}, "sites": [["Ba", "4i", 0.2783, 0, 0.8309], ["Pd", "4i", 0.2543, 0, 0.3768], ["Pd", "8j", 0.0241, 0.2441, 0.3031], ["Pt", "2a", 0, 0, 0], ["P", "2d", 0, 0.5, 0.5]], "relaxed_in": "r²SCAN", "starting_structure": "a calculated one from the Alexandria database"}, "ground_state": {"method": "r²SCAN", "program": "dft", "energy_above_hull_meV_per_atom": 41, "magnetic_order": "none"}, "notes_on_the_results": {"notes": ["The free electrons' plasma energy is 2.57 eV (3.0 nearly perpendicular to the ab plane, 2.4 at 10° from a and 2.4 along b). The plasmon is given for light polarised in the direction in which the crystal conducts best. That polarisation's ε₁ first rises through zero at 0.77 eV, but with an ε₂ of 30 that is too damped to count as a plasmon. That polarisation has no plasmon up to 24 eV.", "For light polarised in the direction in which the crystal conducts best, the ε₂ of the transitions between bands is already over 1 at 0.3 eV, the lowest energy that is looked at, so no onset is given.", "At 633 nm, by axis, ε is −2.6 + 23i along c, 4.6 + 20i perpendicular to the bc plane and 6.9 + 16i along b. Depending on the polarisation, the reflectance runs from 45 to 58%, a contrast of 13 points.", "The absorption of a small sphere of it in water has no strong, clear peak between 0.5 and 5 eV, but rises to 77 μm² per μm³ by 5 eV. The sphere's plasmon needs ε₁ near −3.5 and a small ε₂.", "From 6.45 eV to 8 eV, the highest that is looked at, ε₁ is negative for one polarisation and positive for another, and that is the widest of several such stretches. But to count as hyperbolic it has to be larger in size than ε₂ in both, and no such range is 0.05 eV wide. Within that stretch it comes nearest at 7.16 eV, where ε is −0.58 + 3.5i along b and 0.58 + 3.6i nearly perpendicular to the bc plane."]}, "run_times": {"this_property": ["r²SCAN single point with independent-particle optics (10 atoms, 300 k-points, 183 bands, k·p interpolation between the k-points): 67 s on 16 vCPUs (AMD EPYC)."]}}